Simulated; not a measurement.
{"step": "SiHCl3* → SiCl3* + H*", "covered_by": "N*, 16 in the cell, or 11.8 a nm²", "face": "Mo₃Si(110)", "about": "Part of a network of reactions for the thermal atomic layer deposition of Mo3Si on itself. The slab was cut from the crystal at rev-vdW-DF2's lattice (a = 4.891 Å), and is 6.7 Å thick, with its lowest 44% of atoms held and Si outermost. In rev-vdW-DF2 it had the lowest surface energy of 15 endings of 5 low-index faces that aren't polar, each in its smallest cell, at chemical potentials midway between those of the film's equilibria with its two neighbouring solids. In rev-vdW-DF2's tests of this slab with Cl, CO and an adatom, a finer k-mesh than the energies' moved an energy of adsorption by up to 0.008 eV (0.5%), a wider cell (where the site was the same) by 0.005 eV (0.3%), and more held layers by 0.05 eV (3.1%), where the percentages are of those energies' mean size.", "method": "Plane-wave PAW DFT in our DFT code. rev-vdW-DF2 made the structures and vibrations, from starts that learned potentials proposed, and r²SCAN+rVV10, optB88-vdW and RPBE are single points on those structures. optB88-vdW is close kin to rev-vdW-DF2, so their agreement shows little. RPBE has no dispersion, so it binds large fragments too weakly, to the slab and to each other. A star marks what is adsorbed. Energies are electronic, with no zero-point energy unless they say so. PET-MAD ran with D3 dispersion. The slab is Mo48Si24, with its lowest 32 atoms held, in a cell of 1.35 nm² by 25 Å, with a dipole correction. Its k-mesh is 2×2 shifted for structures and 3×3 shifted for energies, which are extrapolated from a Gaussian smearing of 0.2 eV. Each energy had a search for lower electronic states. rev-vdW-DF2's also tested for a magnet, and the other methods have spin only where it found one. In a bond or a structure the slab's atoms are marked (s) and the layer's (l), and z is from the slab's highest atom under the layer alone. Atoms count as bonded within 1.22 times the sum of their covalent radii plus 0.1 Å, and hollows of different stacking aren't told apart. Wavenumbers are with the slab held still, so by the reduced mass the stretch of a bond to one of its atoms is too low, by up to about half where that atom is much the lighter. The layer is held still too, so the stretch of a heavy atom's bond to one of its light atoms can be several times too low. The layer's copies are spectators, and whatever the equation names is added to them. Every structure has that same count, which stay whole on the slab but are arranged anew, and its energy is taken against the layer alone, as its own search arranged it, which needn't be the lowest way. What is added can squeeze the spectators into the rest of a small cell, which can cost more than on a wide face at this coverage. Only a metal atom that is added, bare or in a complex, may bond to spectators, and not if one of its ligands is their like. Any other bond to one counts as another species, and so as another step. Whether such a layer would form, or last at a process's temperature, isn't tested here. Each reactant and product is at its lowest found, in a cell of its own with the whole layer. But SiHCl3* was sought by landing the free molecule, so a lower form may lie behind a barrier. A path may pass through such a form, and the values still count from the given one.", "the_layer_alone_in_rev-vdW-DF2": {"copies_by_their_bonds": {"N to 2 Mo and 2 Si": 7, "N to 2 Mo and 1 Si": 3, "N to 4 Mo": 2, "N to 1 Mo and 1 Si": 2, "N to 3 Mo and 1 Si": 2}, "copies_under_a_slab_atom": 1, "it_rebuilds_the_face": "It moves atoms of the slab by up to about 1.5 Å."}, "search": "The learned potential PET-MAD began 18 scans and 40 guesses with the bonds half made, tried tops in 176 further arrangements of the spectators, and refined the lowest. DFT tried 2 of its lowest paths, and a lower one may exist. Moves between sites, of the spectators too, are taken to be faster than the step.", "known_errors": ["Against 15 barriers of small molecules on Ru, Rh, Ir and NiAl, derived from measurements (three are those of functionals that match molecular beams, one of them RPBE), the mean absolute error was 0.41 eV (46% of the mean size) in rev-vdW-DF2, 0.50 (55%) in r²SCAN+rVV10, 0.35 (39%) in optB88-vdW and 0.16 (18%) in RPBE. On average rev-vdW-DF2 put the 7 from the gas 0.56 eV (77%) too low, the 5 splittings on the surface 0.29 eV (31%) too low and the 3 recombinations 0.28 eV (22%) too high. In rev-vdW-DF2, 29 differences between them of over 0.2 eV (0.87 on average) were 58% off, and 86% had the right sign. So rev-vdW-DF2 missed our pass mark (0.2 eV and 25%, with differences under 50% off and 85% right in sign). RPBE met it. Trends between faces are barely tested. No measured case had a halogen, a precursor or a large ligand, or was on Mo or a silicide.", "That check is of clean faces. Among spectators only two values were checked, water's binding among O on Ru and CO's barrier to burning among O on Rh (with 0.44 of a layer, against the measured 0.5), and the mean absolute error was 0.18 eV (20% of the mean size) in rev-vdW-DF2, 0.33 (37%) in r²SCAN+rVV10, 0.18 (21%) in optB88-vdW and 0.27 (30%) in RPBE. These are too few for a pass.", "A lower arrangement may exist. A fragment that is no step's reactant has seldom had such a start.", "Of 161 random states and tops on covered faces, a search twice as long from another seed found one lower by over 0.1 eV for 29 (18%), by 1.12 eV at most, and only a higher one for 25. It found one for 1 of the 2 that had none.", "In 14 random cases with no spin in the narrower cells, VASP's r²SCAN+rVV10 gave the saddles' heights over their two ends within 0.008 eV of this program's on average (1.0% of their mean size), and 0.04 eV at worst."], "outcome": "The top is a saddle that was converged on DFT's forces, with a negative curvature along its mode. DFT relaxations from its two sides gave the structures before and after it. Those could stop at 0.05 eV/Å, so either may be a shelf and no true minimum.", "top_above_the_reactants_eV": {"covered": {"rev-vdW-DF2": 0.53, "r²SCAN+rVV10": 0.57, "optB88-vdW": 0.57, "RPBE": 0.57, "range": "0.04 eV, 7% of their mean size (0.04 eV without RPBE)"}, "clean": {"rev-vdW-DF2": -0.01, "r²SCAN+rVV10": -0.01, "optB88-vdW": 0.02, "RPBE": 0.09}}, "top_above_the_free_molecule_eV": {"covered": {"rev-vdW-DF2": 0.06, "r²SCAN+rVV10": 0.03, "optB88-vdW": -0.04, "RPBE": 0.82, "range": "0.86 eV, 362% of their mean size (0.10 eV without RPBE)", "signs": "differ"}, "clean": {"rev-vdW-DF2": -0.49, "r²SCAN+rVV10": -0.53, "optB88-vdW": -0.54, "RPBE": 0.29}}, "top_above_the_products_eV": {"covered": {"rev-vdW-DF2": 1.95, "r²SCAN+rVV10": 2.06, "optB88-vdW": 2.1, "RPBE": 1.98, "range": "0.15 eV, 7% of their mean size (0.15 eV without RPBE)"}, "clean": {"rev-vdW-DF2": 0.91, "r²SCAN+rVV10": 0.83, "optB88-vdW": 0.81, "RPBE": 0.65}}, "reaction_energy_eV": {"covered": {"rev-vdW-DF2": -1.42, "r²SCAN+rVV10": -1.49, "optB88-vdW": -1.53, "RPBE": -1.41, "range": "0.12 eV, 8% of their mean size (0.11 eV without RPBE)", "signs": "agree"}, "clean": {"rev-vdW-DF2": -0.91, "r²SCAN+rVV10": -0.84, "optB88-vdW": -0.79, "RPBE": -0.56}}, "rise_of_the_top_from_the_clean_face_eV": {"rev-vdW-DF2": 0.55, "r²SCAN+rVV10": 0.56, "optB88-vdW": 0.51, "RPBE": 0.53, "range": "0.05 eV, 9% of their mean size (0.05 eV without RPBE)", "signs": "agree"}, "rates": {"about": "By transition-state theory, at kT/h over the highest in free energy of the top and the two sides, with no tunnelling, diffusion or count of equivalent paths. Where two fragments meet, a constant is per site, and is to be multiplied by both coverages. The adsorbate's atoms vibrate harmonically on a rigid slab, with imaginary modes and those under 50 cm⁻¹ raised to that, which understates the entropy of what is loosely bound. They leave out the layer's own vibrations and the entropy of its arrangements.", "°C": [200, 300, 400], "forward": {"rev-vdW-DF2_zero_point_change_to_the_top_eV": -0.07, "rev-vdW-DF2_prefactor_over_the_top_at_300_°C_per_s": "1.1e+12", "log10_rate_constant_per_s": {"rev-vdW-DF2": [7.1, 8.0, 8.6], "r²SCAN+rVV10": [6.7, 7.6, 8.3], "optB88-vdW": [6.7, 7.6, 8.3], "RPBE": [6.7, 7.6, 8.3], "range": [0.4, 0.4, 0.3], "range_without_RPBE": [0.4, 0.4, 0.3]}}, "backward": {"rev-vdW-DF2_zero_point_change_to_the_top_eV": -0.06, "rev-vdW-DF2_prefactor_over_the_top_at_300_°C_per_s": "6.1e+12", "log10_rate_constant_per_s": {"rev-vdW-DF2": [-7.4, -3.8, -1.3], "r²SCAN+rVV10": [-8.5, -4.7, -2.1], "optB88-vdW": [-8.9, -5.1, -2.4], "RPBE": [-7.7, -4.1, -1.5], "range": [1.5, 1.3, 1.1], "range_without_RPBE": [1.5, 1.3, 1.1]}}, "from_the_gas": {"about": "Of an ideal gas that is trapped at every collision, and then either leaves or takes this step, on 15 sites a nm². It assumes a free way to where the path begins, which may be a ready hole in the layer, so the real chance may be orders of magnitude lower.", "collisions_per_site_and_s_at_10_Pa": [6900.0, 6300.0, 5800.0], "log10_chance_per_collision_if_the_way_in_is_free": {"rev-vdW-DF2": [-4.5, -4.3, -4.1], "r²SCAN+rVV10": [-4.2, -4.0, -3.8], "optB88-vdW": [-3.5, -3.4, -3.4], "RPBE": [-12.7, -11.0, -9.8], "range": [9.2, 7.6, 6.4], "range_without_RPBE": [1.0, 0.9, 0.7]}}}, "in_rev-vdW-DF2": {"apart": {"SiHCl3*": "it lies clear of the slab", "SiCl3*": "Si to 1 Si", "H*": "H to 1 Si"}, "along_the_path": {"before": {"eV_against_the_top_on_the_structures_mesh": -0.46, "parting_Si2–H3_Å": 1.48, "bonded": "it lies clear of the slab"}, "top": {"eV_against_the_top_on_the_structures_mesh": 0.0, "parting_Si2–H3_Å": 1.57, "bonded": "H to 1 Si"}, "after": {"eV_against_the_top_on_the_structures_mesh": -1.24, "parting_Si2–H3_Å": 3.65, "bonded": "Si to 1 Si; H to 1 Si"}}, "at_the_top": {"bonds_to_the_slab_Å": {"H3–Si(s)": [1.9]}, "own_bonds_Å": {"Cl1–Si2": 2.06, "Si2–H3": 1.57, "Si2–Cl4": 2.06, "Si2–Cl5": 2.1}, "bader_charge_e": -0.2, "bader_charges_e": {"Cl1": -0.72, "Si2": 2.51, "H3": -0.56, "Cl4": -0.72, "Cl5": -0.71}, "work_function_eV": {"the_layer_alone": 4.89, "with_it": 5.17}, "wavenumbers_cm-1": "220i 7 19 42 80 106 128 177 180 312 500 557 560 846 1570", "to_the_nearest_spectators_Å": ["H3–N(l) 2.49", "Cl5–N(l) 3.46", "Si2–N(l) 3.47"], "structure_Å": "Cl1 0.00 0.00 3.22; Si2 -1.22 1.30 2.18; H3 -0.16 1.65 1.07; Cl4 -1.35 3.15 3.07; Cl5 -3.12 0.46 2.45; Si(s) 1.32 1.40 -0.11; N(l) 0.49 2.62 -1.13; N(l) -3.88 0.40 -0.93; N(l) 0.58 -0.23 -0.37"}}, "notes": ["SiHCl3* is bound differently on the clean face (H to 1 Mo), so the two faces' values are of unlike states.", "On the clean face, the saddle's mode hardly changes the reacting Si–H distance, so it's mainly another motion, such as a turn, a slide or an approach to the slab.", "In RPBE the reactant lies above the free molecule at this structure, so barriers and rates from that state mean little there."], "doubts": ["Some of these results are doubtful; see the notes after them."], "notes_on_the_results": {"doubts": ["SiHCl3*, with the layer, moves an atom of the slab by about 1.57 Å, so it doesn't simply lie on the face as that was cut.", "SiCl3*, with the layer, moves an atom of the slab by about 1.58 Å, so it doesn't simply lie on the face as that was cut.", "H*, with the layer, moves an atom of the slab by about 1.46 Å, so it doesn't simply lie on the face as that was cut.", "The top, with the layer, moves an atom of the slab by about 1.57 Å, so it doesn't simply lie on the face as that was cut.", "The top is taken against the reactant's rearranged layer too."]}, "run_times": ["a search for a fragment's layers with the learned potential PET-MAD (100 atoms): 3,204 s on 16 vCPUs (AMD EPYC).", "anneals by molecular dynamics, and relaxations with a learned potential, and not DFT (88 atoms): 120 s on one shared H100.", "relaxations with a learned potential, and not DFT (88 atoms): 2 s on one shared H100.", "rev-vdW-DF2 relaxation of a slab in our DFT code, 5 runs (88 atoms): 122 to 148 s each on 16 vCPUs (AMD EPYC, Intel Xeon).", "rev-vdW-DF2 single point on a slab in our DFT code, with a search for lower electronic states, 6 runs (88 to 93 atoms): 56 to 667 s each on 16 vCPUs (AMD EPYC, Intel Xeon).", "a search for a fragment's poses with the learned potential PET-MAD (77 atoms): 608 s on 16 vCPUs (AMD EPYC).", "a search for a step's saddles with the learned potential PET-MAD, 2 runs (77 to 93 atoms): 892 to 4,222 s each on 16 vCPUs (AMD EPYC, Intel Xeon).", "a search for a fragment's poses among spectators with the learned potential PET-MAD (93 atoms): 820 s on 16 vCPUs (AMD EPYC).", "rev-vdW-DF2 search for a saddle and its ends in our DFT code, with the learned potential PET-MAD choosing the steps (93 atoms): 1,474 s on 16 vCPUs (Intel Xeon).", "r²SCAN+rVV10 single point on a slab in our DFT code, with a search for lower electronic states, 3 runs (88 to 93 atoms): 192 to 415 s each on 16 vCPUs (AMD EPYC, Intel Xeon).", "optB88-vdW single point on a slab in our DFT code, with a search for lower electronic states, 3 runs (88 to 93 atoms): 57 to 202 s each on 16 vCPUs (Intel Xeon).", "RPBE single point on a slab in our DFT code, with a search for lower electronic states, 3 runs (88 to 93 atoms): 36 to 90 s each on 16 vCPUs (AMD EPYC, Intel Xeon).", "rev-vdW-DF2 force constants of an adsorbate by finite differences in our DFT code (93 atoms): 479 s on 16 vCPUs (AMD EPYC)."]}